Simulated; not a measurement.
{"material": "amorphous La₀.₆Ga₀.₄O₁.₅ on 4H-SiC", "family": "amorphous insulators on GaN and silicon carbide", "design": {"channel": "4H-SiC", "host": "La", "guest": "Ga", "share": 0.4, "nitrogen": 0}, "what": "one periodic stack of amorphous La₀.₆Ga₀.₄O₁.₅ and 4H-SiC(0001), with two interfaces", "formula": "Ga15La23C120H24O69Si120", "method": "Quenched from the melt with the learned potential PET-MAD, and partly relaxed in r²SCAN with the channel's inner planes held. The barriers use this stack's line-up, HSE06 edges for the channel, and dielectric-dependent PBE0 edges for the vibrating glass. The channel is two mirrored halves, whose backs are capped with hydrogen and face each other across a gap.", "check_against_measurements": {"summary": "Barriers for holes were compared with 18 photoemission values from three groups, mostly of simple oxides on GaN. A change of insulator within one group's values was 0.63 eV off, against 1.03 eV for predicting no change, but among the metal oxides alone it was hardly better than predicting no change. Barriers for electrons failed the same check (1.6 eV off, no better than no change), and oxynitrides, the interface's own dipole and the other properties are unchecked.", "properties": {"barrier for holes": {"bar": "missed, with an error in a change of 0.63 eV, where 0.5 was allowed and predicting no change gives 1.03", "least_change_taken_as_resolved": "0.65 eV"}}, "failed": {"barrier for electrons": "an error in a change of 1.63 eV, against a bar of 0.50 and 1.60 for predicting no change"}}, "known_limit": "Against 12 measured cases on GaN and SiC, ten of this method's conduction edges were within about 0.8 eV, as often high as low. MgO's was about 3 eV too low, and that of an oxide of Al and Ti 1.5 eV too high. So a change in the barrier for electrons between insulators was no better than predicting none.", "caveats": ["By our own rule, a cell is partly crystallised if its cations' strongest Bragg peak is over half a perfect crystal's. Glassy ones have 0.15 to 0.4 of it, and some lie between.", "The hybrid's gaps of these glasses can miss those of real films by about 2 eV either way. Silica's is 9.9 eV against a measured 8.9 (Afanas'ev and Stesmans, 2000), and MgO's barriers on GaN are 2.3 eV for holes and 0.1 for electrons, against a measured 1.2 and 2.8 (Supardan and colleagues, 2019)."], "quench_ps": 13.8, "partly_crystallised": false, "strongest_bragg_peak_of_the_cations": 0.258, "barriers_ev": {"electrons": 0.281, "holes": 1.942}, "r2scan_gap_at_one_k_point_ev": 2.922, "largest_force_left_ev_angstrom": 0.055, "structure_from_learned_potential": {"lattice_angstrom": [[9.228, 5.328, 0.0], [-9.228, 5.328, 0.0], [0.0, 0.0, 45.564]], "sites_fractional": [["Si", 0.9961, 0.4968, 0.6004], ["Si", 0.1646, 0.8309, 0.6021], ["Si", 0.001, 0.0007, 0.601], ["Si", 0.1657, 0.3365, 0.6007], ["Si", 0.3291, 0.6623, 0.6019], ["Si", 0.3365, 0.1643, 0.6016], ["Si", 0.4968, 0.4958, 0.6023], ["Si", 0.6647, 0.8328, 0.6043], ["Si", 0.496, 0.9966, 0.6027], ["Si", 0.6649, 0.3311, 0.6011], ["Si", 0.8304, 0.6655, 0.5996], ["Si", 0.8332, 0.168, 0.6011], ["C", 0.1641, 0.6646, 0.588], ["C", 0.3313, 0.9963, 0.5879], ["C", 0.1686, 0.1683, 0.5888], ["C", 0.3331, 0.4998, 0.5875], ["C", 0.4976, 0.8309, 0.5894], ["C", 0.4998, 0.3318, 0.5875], ["C", 0.6628, 0.666, 0.5885], ["C", 0.8321, 0.9989, 0.5887], ["C", 0.6634, 0.1635, 0.5881], ["C", 0.8306, 0.4977, 0.5875], ["C", 0.9998, 0.8334, 0.5874], ["C", 0.9987, 0.3328, 0.5867], ["Si", 0.1664, 0.6665, 0.5463], ["Si", 0.3331, 0.9993, 0.5464], ["Si", 0.1672, 0.1671, 0.5464], ["Si", 0.3336, 0.5002, 0.5462], ["Si", 0.4997, 0.8329, 0.5469], ["Si", 0.5, 0.3331, 0.5462], ["Si", 0.6655, 0.6669, 0.5466], ["Si", 0.8327, 0.9993, 0.5466], ["Si", 0.6656, 0.1658, 0.5464], ["Si", 0.8326, 0.4993, 0.5459], ["Si", 0.0002, 0.8336, 0.546], ["Si", 0.9998, 0.3332, 0.5457], ["C", 0.1667, 0.5, 0.5325], ["C", 0.3333, 0.8333, 0.5325], ["C", 0.1667, 1.0, 0.5325], ["C", 0.3333, 0.3333, 0.5325], ["C", 0.5, 0.6667, 0.5325], ["C", 0.5, 0.1667, 0.5325], ["C", 0.6667, 0.5, 0.5325], ["C", 0.8333, 0.8333, 0.5325], ["C", 0.6667, 1.0, 0.5325], ["C", 0.8333, 0.3333, 0.5325], ["C", 0.0, 0.6667, 0.5325], ["C", 0.0, 0.1667, 0.5325], ["Si", 0.1667, 0.5, 0.4909], ["Si", 0.3333, 0.8333, 0.4909], ["Si", 0.1667, 1.0, 0.4909], ["Si", 0.3333, 0.3333, 0.4909], ["Si", 0.5, 0.6667, 0.4909], ["Si", 0.5, 0.1667, 0.4909], ["Si", 0.6667, 0.5, 0.4909], ["Si", 0.8333, 0.8333, 0.4909], ["Si", 0.6667, 1.0, 0.4909], ["Si", 0.8333, 0.3333, 0.4909], ["Si", 0.0, 0.6667, 0.4909], ["Si", 0.0, 0.1667, 0.4909], ["C", 0.1667, 0.6667, 0.4771], ["C", 0.3333, 0.0, 0.4771], ["C", 0.1667, 0.1667, 0.4771], ["C", 0.3333, 0.5, 0.4771], ["C", 0.5, 0.8333, 0.4771], ["C", 0.5, 0.3333, 0.4771], ["C", 0.6667, 0.6667, 0.4771], ["C", 0.8333, 0.0, 0.4771], ["C", 0.6667, 0.1667, 0.4771], ["C", 0.8333, 0.5, 0.4771], ["C", 0.0, 0.8333, 0.4771], ["C", 0.0, 0.3333, 0.4771], ["Si", 0.1667, 0.6667, 0.4357], ["Si", 0.3333, 0.0, 0.4357], ["Si", 0.1667, 0.1667, 0.4357], ["Si", 0.3333, 0.5, 0.4357], ["Si", 0.5, 0.8333, 0.4357], ["Si", 0.5, 0.3333, 0.4357], ["Si", 0.6667, 0.6667, 0.4357], ["Si", 0.8333, 0.0, 0.4357], ["Si", 0.6667, 0.1667, 0.4357], ["Si", 0.8333, 0.5, 0.4357], ["Si", 0.0, 0.8333, 0.4357], ["Si", 0.0, 0.3333, 0.4357], ["C", 1.0, 0.5, 0.422], ["C", 0.1667, 0.8333, 0.422], ["C", 0.0, 0.0, 0.422], ["C", 0.1667, 0.3333, 0.422], ["C", 0.3333, 0.6667, 0.422], ["C", 0.3333, 0.1667, 0.422], ["C", 0.5, 0.5, 0.422], ["C", 0.6667, 0.8333, 0.422], ["C", 0.5, 1.0, 0.422], ["C", 0.6667, 0.3333, 0.422], ["C", 0.8333, 0.6667, 0.422], ["C", 0.8333, 0.1667, 0.422], ["Si", 1.0, 0.5, 0.3804], ["Si", 0.1667, 0.8333, 0.3804], ["Si", 0.0, 0.0, 0.3804], ["Si", 0.1667, 0.3333, 0.3804], ["Si", 0.3333, 0.6667, 0.3804], ["Si", 0.3333, 0.1667, 0.3804], ["Si", 0.5, 0.5, 0.3804], ["Si", 0.6667, 0.8333, 0.3804], ["Si", 0.5, 1.0, 0.3804], ["Si", 0.6667, 0.3333, 0.3804], ["Si", 0.8333, 0.6667, 0.3804], ["Si", 0.8333, 0.1667, 0.3804], ["C", 0.1667, 0.6667, 0.3666], ["C", 0.3333, 0.0, 0.3666], ["C", 0.1667, 0.1667, 0.3666], ["C", 0.3333, 0.5, 0.3666], ["C", 0.5, 0.8333, 0.3666], ["C", 0.5, 0.3333, 0.3666], ["C", 0.6667, 0.6667, 0.3666], ["C", 0.8333, 0.0, 0.3666], ["C", 0.6667, 0.1667, 0.3666], ["C", 0.8333, 0.5, 0.3666], ["C", 0.0, 0.8333, 0.3666], ["C", 0.0, 0.3333, 0.3666], ["H", 0.1667, 0.6667, 0.3431], ["H", 0.3333, 0.0, 0.3431], ["H", 0.1667, 0.1667, 0.3431], ["H", 0.3333, 0.5, 0.3431], ["H", 0.5, 0.8333, 0.3431], ["H", 0.5, 0.3333, 0.3431], ["H", 0.6667, 0.6667, 0.3431], ["H", 0.8333, 0.0, 0.3431], ["H", 0.6667, 0.1667, 0.3431], ["H", 0.8333, 0.5, 0.3431], ["H", 0.0, 0.8333, 0.3431], ["H", 0.0, 0.3333, 0.3431], ["Si", 0.9984, 0.5029, 0.9999], ["Si", 0.1656, 0.8324, 0.9991], ["Si", 0.0045, 0.0015, 0.0008], ["Si", 0.1628, 0.3345, 0.0019], ["Si", 0.3341, 0.6685, 0.999], ["Si", 0.3344, 0.1735, 0.9994], ["Si", 0.4991, 0.501, 0.0002], ["Si", 0.6704, 0.8373, 0.9994], ["Si", 0.5009, 0.0028, 0.9999], ["Si", 0.6686, 0.3376, 0.001], ["Si", 0.8347, 0.6661, 0.9999], ["Si", 0.8341, 0.1695, 0.0006], ["C", 0.168, 0.6686, 0.0134], ["C", 0.332, 0.0023, 0.0122], ["C", 0.1681, 0.1692, 0.0143], ["C", 0.333, 0.5023, 0.0136], ["C", 0.5019, 0.8353, 0.0129], ["C", 0.5001, 0.3359, 0.0142], ["C", 0.6674, 0.6685, 0.0126], ["C", 0.8357, 0.0022, 0.0138], ["C", 0.6665, 0.1678, 0.0137], ["C", 0.8343, 0.5025, 0.0147], ["C", 0.0015, 0.8331, 0.0135], ["C", 0.998, 0.3363, 0.0142], ["Si", 0.1669, 0.6671, 0.0551], ["Si", 0.3328, 0.0003, 0.0548], ["Si", 0.1672, 0.1671, 0.0556], ["Si", 0.3334, 0.5007, 0.0553], ["Si", 0.5004, 0.8337, 0.055], ["Si", 0.4997, 0.3337, 0.0554], ["Si", 0.6668, 0.6669, 0.055], ["Si", 0.8335, 0.0002, 0.0554], ["Si", 0.6665, 0.1666, 0.0553], ["Si", 0.8337, 0.5006, 0.0556], ["Si", 0.0005, 0.8329, 0.0552], ["Si", 0.9994, 0.3339, 0.0556], ["C", 0.1667, 0.5, 0.069], ["C", 0.3333, 0.8333, 0.069], ["C", 0.1667, 1.0, 0.069], ["C", 0.3333, 0.3333, 0.069], ["C", 0.5, 0.6667, 0.069], ["C", 0.5, 0.1667, 0.069], ["C", 0.6667, 0.5, 0.069], ["C", 0.8333, 0.8333, 0.069], ["C", 0.6667, 1.0, 0.069], ["C", 0.8333, 0.3333, 0.069], ["C", 0.0, 0.6667, 0.069], ["C", 0.0, 0.1667, 0.069], ["Si", 0.1667, 0.5, 0.1105], ["Si", 0.3333, 0.8333, 0.1105], ["Si", 0.1667, 1.0, 0.1105], ["Si", 0.3333, 0.3333, 0.1105], ["Si", 0.5, 0.6667, 0.1105], ["Si", 0.5, 0.1667, 0.1105], ["Si", 0.6667, 0.5, 0.1105], ["Si", 0.8333, 0.8333, 0.1105], ["Si", 0.6667, 1.0, 0.1105], ["Si", 0.8333, 0.3333, 0.1105], ["Si", 0.0, 0.6667, 0.1105], ["Si", 0.0, 0.1667, 0.1105], ["C", 0.1667, 0.6667, 0.1244], ["C", 0.3333, 0.0, 0.1244], ["C", 0.1667, 0.1667, 0.1244], ["C", 0.3333, 0.5, 0.1244], ["C", 0.5, 0.8333, 0.1244], ["C", 0.5, 0.3333, 0.1244], ["C", 0.6667, 0.6667, 0.1244], ["C", 0.8333, 0.0, 0.1244], ["C", 0.6667, 0.1667, 0.1244], ["C", 0.8333, 0.5, 0.1244], ["C", 0.0, 0.8333, 0.1244], ["C", 0.0, 0.3333, 0.1244], ["Si", 0.1667, 0.6667, 0.1658], ["Si", 0.3333, 0.0, 0.1658], ["Si", 0.1667, 0.1667, 0.1658], ["Si", 0.3333, 0.5, 0.1658], ["Si", 0.5, 0.8333, 0.1658], ["Si", 0.5, 0.3333, 0.1658], ["Si", 0.6667, 0.6667, 0.1658], ["Si", 0.8333, 0.0, 0.1658], ["Si", 0.6667, 0.1667, 0.1658], ["Si", 0.8333, 0.5, 0.1658], ["Si", 0.0, 0.8333, 0.1658], ["Si", 0.0, 0.3333, 0.1658], ["C", 1.0, 0.5, 0.1795], ["C", 0.1667, 0.8333, 0.1795], ["C", 0.0, 0.0, 0.1795], ["C", 0.1667, 0.3333, 0.1795], ["C", 0.3333, 0.6667, 0.1795], ["C", 0.3333, 0.1667, 0.1795], ["C", 0.5, 0.5, 0.1795], ["C", 0.6667, 0.8333, 0.1795], ["C", 0.5, 1.0, 0.1795], ["C", 0.6667, 0.3333, 0.1795], ["C", 0.8333, 0.6667, 0.1795], ["C", 0.8333, 0.1667, 0.1795], ["Si", 1.0, 0.5, 0.221], ["Si", 0.1667, 0.8333, 0.221], ["Si", 0.0, 0.0, 0.221], ["Si", 0.1667, 0.3333, 0.221], ["Si", 0.3333, 0.6667, 0.221], ["Si", 0.3333, 0.1667, 0.221], ["Si", 0.5, 0.5, 0.221], ["Si", 0.6667, 0.8333, 0.221], ["Si", 0.5, 1.0, 0.221], ["Si", 0.6667, 0.3333, 0.221], ["Si", 0.8333, 0.6667, 0.221], ["Si", 0.8333, 0.1667, 0.221], ["C", 0.1667, 0.6667, 0.2349], ["C", 0.3333, 0.0, 0.2349], ["C", 0.1667, 0.1667, 0.2349], ["C", 0.3333, 0.5, 0.2349], ["C", 0.5, 0.8333, 0.2349], ["C", 0.5, 0.3333, 0.2349], ["C", 0.6667, 0.6667, 0.2349], ["C", 0.8333, 0.0, 0.2349], ["C", 0.6667, 0.1667, 0.2349], ["C", 0.8333, 0.5, 0.2349], ["C", 0.0, 0.8333, 0.2349], ["C", 0.0, 0.3333, 0.2349], ["H", 0.1667, 0.6667, 0.2584], ["H", 0.3333, 0.0, 0.2584], ["H", 0.1667, 0.1667, 0.2584], ["H", 0.3333, 0.5, 0.2584], ["H", 0.5, 0.8333, 0.2584], ["H", 0.5, 0.3333, 0.2584], ["H", 0.6667, 0.6667, 0.2584], ["H", 0.8333, 0.0, 0.2584], ["H", 0.6667, 0.1667, 0.2584], ["H", 0.8333, 0.5, 0.2584], ["H", 0.0, 0.8333, 0.2584], ["H", 0.0, 0.3333, 0.2584], ["O", 0.0083, 0.0008, 0.965], ["O", 0.4245, 0.3525, 0.7526], ["Ga", 0.914, 0.2633, 0.8442], ["O", 0.6556, 0.8785, 0.7048], ["O", 0.3515, 0.9894, 0.7855], ["O", 0.033, 0.3988, 0.8706], ["La", 0.2172, 0.6345, 0.8623], ["O", 0.656, 0.5589, 0.8483], ["La", 0.0129, 0.3574, 0.9248], ["O", 0.1661, 0.3513, 0.6368], ["O", 0.4309, 0.5211, 0.6962], ["O", 0.2717, 0.3794, 0.9106], ["O", 0.0487, 0.5896, 0.9092], ["La", 0.3678, 0.7862, 0.7695], ["O", 0.5082, 0.0354, 0.8549], ["O", 0.001, 0.311, 0.6844], ["O", 0.3118, 0.6498, 0.6382], ["La", 0.4461, 0.8047, 0.679], ["O", 0.6083, 0.7709, 0.8857], ["O", 0.7627, 0.2659, 0.9046], ["O", 0.3377, 0.678, 0.9628], ["O", 0.8867, 0.0657, 0.7419], ["O", 0.6701, 0.3416, 0.9659], ["La", 0.1195, 0.8753, 0.8053], ["Ga", 0.0664, 0.4182, 0.7188], ["O", 0.8353, 0.6701, 0.6354], ["O", 0.7893, 0.3288, 0.8342], ["O", 0.3928, 0.8907, 0.9077], ["O", 0.1792, 0.8456, 0.8594], ["O", 0.6818, 0.1562, 0.6824], ["La", 0.6628, 0.6573, 0.9256], ["O", 0.1407, 0.114, 0.7773], ["La", 0.5416, 0.2118, 0.9294], ["Ga", 0.8606, 0.015, 0.9494], ["La", 0.5807, 0.7301, 0.8366], ["O", 0.4906, 0.9997, 0.9636], ["O", 0.3927, 0.2604, 0.8237], ["La", 0.3523, 0.0973, 0.7359], ["O", 0.0069, 0.9962, 0.6376], ["Ga", 0.3394, 0.8332, 0.9454], ["La", 0.8473, 0.0208, 0.6729], ["O", 0.8995, 0.7281, 0.9081], ["O", 0.7157, 0.457, 0.7891], ["O", 0.9471, 0.6382, 0.827], ["La", 0.6674, 0.5398, 0.6748], ["O", 0.8415, 0.4777, 0.6858], ["La", 0.2847, 0.2814, 0.6717], ["La", 0.4088, 0.3641, 0.8701], ["La", 0.5527, 0.182, 0.8107], ["O", 0.6644, 0.8413, 0.6404], ["La", 0.2752, 0.3525, 0.7956], ["O", 0.6686, 0.328, 0.6379], ["O", 0.3083, 0.1173, 0.8925], ["O", 0.8965, 0.0548, 0.9107], ["Ga", 0.7688, 0.6055, 0.8149], ["O", 0.164, 0.8194, 0.9613], ["O", 0.4882, 0.4973, 0.9637], ["O", 0.9894, 0.4843, 0.6368], ["O", 0.3534, 0.1624, 0.6374], ["Ga", 0.3455, 0.9812, 0.8764], ["O", 0.1797, 0.5908, 0.6949], ["O", 0.841, 0.6647, 0.9638], ["O", 0.4723, 0.2427, 0.6909], ["O", 0.8412, 0.1668, 0.9643], ["O", 0.4693, 0.6276, 0.7638], ["La", 0.7018, 0.1169, 0.733], ["O", 0.1539, 0.8255, 0.6384], ["Ga", 0.1447, 0.4974, 0.6579], ["O", 0.1578, 0.3336, 0.966], ["O", 0.9094, 0.8042, 0.6884], ["Ga", 0.316, 0.3466, 0.9468], ["Ga", 0.9956, 0.8251, 0.6531], ["O", 0.8028, 0.063, 0.8469], ["La", 0.8266, 0.4906, 0.8764], ["O", 0.4899, 0.4807, 0.6378], ["Ga", 0.0451, 0.0435, 0.7413], ["La", 0.8913, 0.0337, 0.8], ["La", 0.7131, 0.7843, 0.7466], ["Ga", 0.3848, 0.4887, 0.7345], ["O", 0.4235, 0.9291, 0.7226], ["O", 0.6033, 0.4301, 0.9044], ["O", 0.84, 0.1803, 0.6367], ["La", 0.0385, 0.9569, 0.8838], ["O", 0.589, 0.2258, 0.7558], ["O", 0.0263, 0.2899, 0.8103], ["O", 0.4875, 0.9951, 0.6393], ["O", 0.339, 0.1945, 0.9629], ["O", 0.1605, 0.1106, 0.7092], ["Ga", 0.9889, 0.6647, 0.94], ["La", 0.9848, 0.486, 0.7914], ["O", 0.0178, 0.978, 0.8364], ["O", 0.3655, 0.527, 0.8435], ["La", 0.9766, 0.6613, 0.7209], ["O", 0.7149, 0.5701, 0.7298], ["O", 0.9656, 0.8508, 0.7529], ["La", 0.6696, 0.0165, 0.8896], ["O", 0.9945, 0.509, 0.9641], ["O", 0.6367, 0.9502, 0.7787], ["O", 0.2302, 0.6581, 0.8134], ["O", 0.7568, 0.7625, 0.8014], ["Ga", 0.5256, 0.1642, 0.6603], ["O", 0.9172, 0.4021, 0.7418], ["Ga", 0.6231, 0.4133, 0.7534], ["O", 0.1112, 0.6972, 0.7636], ["O", 0.1926, 0.4124, 0.7456], ["O", 0.6891, 0.8495, 0.9626], ["Ga", 0.8359, 0.328, 0.6638]]}, "structure_after_r2scan": {"lattice_angstrom": [[9.228, 5.328, 0.0], [-9.228, 5.328, 0.0], [0.0, 0.0, 45.564]], "sites_fractional": [["Si", 0.9968, 0.4959, 0.6005], ["Si", 0.165, 0.8301, 0.6019], ["Si", 0.001, 0.9991, 0.6009], ["Si", 0.166, 0.3353, 0.6008], ["Si", 0.33, 0.6621, 0.6017], ["Si", 0.3364, 0.1637, 0.6017], ["Si", 0.4975, 0.4949, 0.6026], ["Si", 0.6652, 0.8326, 0.6041], ["Si", 0.4959, 0.9959, 0.6024], ["Si", 0.6654, 0.3302, 0.601], ["Si", 0.8304, 0.6642, 0.5997], ["Si", 0.8337, 0.1671, 0.601], ["C", 0.1645, 0.6639, 0.588], ["C", 0.3312, 0.996, 0.5878], ["C", 0.1684, 0.1672, 0.5888], ["C", 0.3336, 0.4989, 0.5876], ["C", 0.4981, 0.8306, 0.5892], ["C", 0.5002, 0.3311, 0.5875], ["C", 0.6632, 0.6653, 0.5885], ["C", 0.8327, 0.9985, 0.5886], ["C", 0.6641, 0.1629, 0.588], ["C", 0.8313, 0.497, 0.5875], ["C", 0.9996, 0.832, 0.5872], ["C", 0.9992, 0.332, 0.5867], ["Si", 0.1663, 0.6663, 0.5463], ["Si", 0.333, 0.9991, 0.5464], ["Si", 0.1672, 0.167, 0.5466], ["Si", 0.3337, 0.5, 0.5463], ["Si", 0.4997, 0.8327, 0.5469], ["Si", 0.5001, 0.333, 0.5463], ["Si", 0.6654, 0.6666, 0.5467], ["Si", 0.8328, 0.9993, 0.5467], ["Si", 0.6657, 0.1656, 0.5464], ["Si", 0.8327, 0.499, 0.546], ["Si", 0.0002, 0.8333, 0.546], ["Si", 0.0, 0.3331, 0.5458], ["C", 0.1667, 0.5, 0.5325], ["C", 0.3333, 0.8333, 0.5325], ["C", 0.1667, 1.0, 0.5325], ["C", 0.3333, 0.3333, 0.5325], ["C", 0.5, 0.6667, 0.5325], ["C", 0.5, 0.1667, 0.5325], ["C", 0.6667, 0.5, 0.5325], ["C", 0.8333, 0.8333, 0.5325], ["C", 0.6667, 1.0, 0.5325], ["C", 0.8333, 0.3333, 0.5325], ["C", 0.0, 0.6667, 0.5325], ["C", 0.0, 0.1667, 0.5325], ["Si", 0.1667, 0.5, 0.4909], ["Si", 0.3333, 0.8333, 0.4909], ["Si", 0.1667, 1.0, 0.4909], ["Si", 0.3333, 0.3333, 0.4909], ["Si", 0.5, 0.6667, 0.4909], ["Si", 0.5, 0.1667, 0.4909], ["Si", 0.6667, 0.5, 0.4909], ["Si", 0.8333, 0.8333, 0.4909], ["Si", 0.6667, 1.0, 0.4909], ["Si", 0.8333, 0.3333, 0.4909], ["Si", 0.0, 0.6667, 0.4909], ["Si", 0.0, 0.1667, 0.4909], ["C", 0.1667, 0.6667, 0.4771], ["C", 0.3333, 0.0, 0.4771], ["C", 0.1667, 0.1667, 0.4771], ["C", 0.3333, 0.5, 0.4771], ["C", 0.5, 0.8333, 0.4771], ["C", 0.5, 0.3333, 0.4771], ["C", 0.6667, 0.6667, 0.4771], ["C", 0.8333, 0.0, 0.4771], ["C", 0.6667, 0.1667, 0.4771], ["C", 0.8333, 0.5, 0.4771], ["C", 0.0, 0.8333, 0.4771], ["C", 0.0, 0.3333, 0.4771], ["Si", 0.1667, 0.6667, 0.4357], ["Si", 0.3333, 0.0, 0.4357], ["Si", 0.1667, 0.1667, 0.4357], ["Si", 0.3333, 0.5, 0.4357], ["Si", 0.5, 0.8333, 0.4357], ["Si", 0.5, 0.3333, 0.4357], ["Si", 0.6667, 0.6667, 0.4357], ["Si", 0.8333, 0.0, 0.4357], ["Si", 0.6667, 0.1667, 0.4357], ["Si", 0.8333, 0.5, 0.4357], ["Si", 0.0, 0.8333, 0.4357], ["Si", 0.0, 0.3333, 0.4357], ["C", 1.0, 0.5, 0.422], ["C", 0.1667, 0.8333, 0.422], ["C", 0.0, 0.0, 0.422], ["C", 0.1667, 0.3333, 0.422], ["C", 0.3333, 0.6667, 0.422], ["C", 0.3333, 0.1667, 0.422], ["C", 0.5, 0.5, 0.422], ["C", 0.6667, 0.8333, 0.422], ["C", 0.5, 1.0, 0.422], ["C", 0.6667, 0.3333, 0.422], ["C", 0.8333, 0.6667, 0.422], ["C", 0.8333, 0.1667, 0.422], ["Si", 1.0, 0.5, 0.3804], ["Si", 0.1667, 0.8333, 0.3804], ["Si", 0.0, 0.0, 0.3804], ["Si", 0.1667, 0.3333, 0.3804], ["Si", 0.3333, 0.6667, 0.3804], ["Si", 0.3333, 0.1667, 0.3804], ["Si", 0.5, 0.5, 0.3804], ["Si", 0.6667, 0.8333, 0.3804], ["Si", 0.5, 1.0, 0.3804], ["Si", 0.6667, 0.3333, 0.3804], ["Si", 0.8333, 0.6667, 0.3804], ["Si", 0.8333, 0.1667, 0.3804], ["C", 0.1667, 0.6667, 0.3666], ["C", 0.3333, 0.0, 0.3666], ["C", 0.1667, 0.1667, 0.3666], ["C", 0.3333, 0.5, 0.3666], ["C", 0.5, 0.8333, 0.3666], ["C", 0.5, 0.3333, 0.3666], ["C", 0.6667, 0.6667, 0.3666], ["C", 0.8333, 0.0, 0.3666], ["C", 0.6667, 0.1667, 0.3666], ["C", 0.8333, 0.5, 0.3666], ["C", 0.0, 0.8333, 0.3666], ["C", 0.0, 0.3333, 0.3666], ["H", 0.1667, 0.6667, 0.3431], ["H", 0.3333, 0.0, 0.3431], ["H", 0.1667, 0.1667, 0.3431], ["H", 0.3333, 0.5, 0.3431], ["H", 0.5, 0.8333, 0.3431], ["H", 0.5, 0.3333, 0.3431], ["H", 0.6667, 0.6667, 0.3431], ["H", 0.8333, 0.0, 0.3431], ["H", 0.6667, 0.1667, 0.3431], ["H", 0.8333, 0.5, 0.3431], ["H", 0.0, 0.8333, 0.3431], ["H", 0.0, 0.3333, 0.3431], ["Si", 0.9984, 0.5022, 0.9999], ["Si", 0.1658, 0.8322, 0.9991], ["Si", 0.0049, 0.0015, 0.0007], ["Si", 0.1634, 0.3343, 0.0015], ["Si", 0.3338, 0.6677, 0.999], ["Si", 0.3348, 0.1728, 0.9992], ["Si", 0.4991, 0.5004, 0.9997], ["Si", 0.6692, 0.8358, 0.9993], ["Si", 0.501, 0.0025, 0.9999], ["Si", 0.6692, 0.338, 0.0008], ["Si", 0.8347, 0.6661, 0.9997], ["Si", 0.8342, 0.169, 0.0003], ["C", 0.1678, 0.6681, 0.0134], ["C", 0.3322, 0.002, 0.0122], ["C", 0.1684, 0.1691, 0.0142], ["C", 0.3333, 0.5018, 0.0135], ["C", 0.5017, 0.835, 0.0129], ["C", 0.5006, 0.3358, 0.014], ["C", 0.6671, 0.6677, 0.0125], ["C", 0.8353, 0.0014, 0.0137], ["C", 0.6671, 0.1679, 0.0135], ["C", 0.8347, 0.5027, 0.0147], ["C", 0.0016, 0.8332, 0.0134], ["C", 0.9984, 0.3356, 0.014], ["Si", 0.1668, 0.6669, 0.0549], ["Si", 0.3326, 0.0003, 0.0547], ["Si", 0.1673, 0.167, 0.0554], ["Si", 0.3334, 0.5006, 0.0551], ["Si", 0.5005, 0.8335, 0.0548], ["Si", 0.4998, 0.3337, 0.0552], ["Si", 0.6666, 0.6665, 0.0548], ["Si", 0.8334, 0.0001, 0.0552], ["Si", 0.6667, 0.1666, 0.0551], ["Si", 0.8337, 0.5006, 0.0554], ["Si", 0.0006, 0.8328, 0.0551], ["Si", 0.9994, 0.3338, 0.0554], ["C", 0.1667, 0.5, 0.069], ["C", 0.3333, 0.8333, 0.069], ["C", 0.1667, 1.0, 0.069], ["C", 0.3333, 0.3333, 0.069], ["C", 0.5, 0.6667, 0.069], ["C", 0.5, 0.1667, 0.069], ["C", 0.6667, 0.5, 0.069], ["C", 0.8333, 0.8333, 0.069], ["C", 0.6667, 1.0, 0.069], ["C", 0.8333, 0.3333, 0.069], ["C", 0.0, 0.6667, 0.069], ["C", 0.0, 0.1667, 0.069], ["Si", 0.1667, 0.5, 0.1105], ["Si", 0.3333, 0.8333, 0.1105], ["Si", 0.1667, 1.0, 0.1105], ["Si", 0.3333, 0.3333, 0.1105], ["Si", 0.5, 0.6667, 0.1105], ["Si", 0.5, 0.1667, 0.1105], ["Si", 0.6667, 0.5, 0.1105], ["Si", 0.8333, 0.8333, 0.1105], ["Si", 0.6667, 1.0, 0.1105], ["Si", 0.8333, 0.3333, 0.1105], ["Si", 0.0, 0.6667, 0.1105], ["Si", 0.0, 0.1667, 0.1105], ["C", 0.1667, 0.6667, 0.1244], ["C", 0.3333, 0.0, 0.1244], ["C", 0.1667, 0.1667, 0.1244], ["C", 0.3333, 0.5, 0.1244], ["C", 0.5, 0.8333, 0.1244], ["C", 0.5, 0.3333, 0.1244], ["C", 0.6667, 0.6667, 0.1244], ["C", 0.8333, 0.0, 0.1244], ["C", 0.6667, 0.1667, 0.1244], ["C", 0.8333, 0.5, 0.1244], ["C", 0.0, 0.8333, 0.1244], ["C", 0.0, 0.3333, 0.1244], ["Si", 0.1667, 0.6667, 0.1658], ["Si", 0.3333, 0.0, 0.1658], ["Si", 0.1667, 0.1667, 0.1658], ["Si", 0.3333, 0.5, 0.1658], ["Si", 0.5, 0.8333, 0.1658], ["Si", 0.5, 0.3333, 0.1658], ["Si", 0.6667, 0.6667, 0.1658], ["Si", 0.8333, 0.0, 0.1658], ["Si", 0.6667, 0.1667, 0.1658], ["Si", 0.8333, 0.5, 0.1658], ["Si", 0.0, 0.8333, 0.1658], ["Si", 0.0, 0.3333, 0.1658], ["C", 1.0, 0.5, 0.1795], ["C", 0.1667, 0.8333, 0.1795], ["C", 0.0, 0.0, 0.1795], ["C", 0.1667, 0.3333, 0.1795], ["C", 0.3333, 0.6667, 0.1795], ["C", 0.3333, 0.1667, 0.1795], ["C", 0.5, 0.5, 0.1795], ["C", 0.6667, 0.8333, 0.1795], ["C", 0.5, 1.0, 0.1795], ["C", 0.6667, 0.3333, 0.1795], ["C", 0.8333, 0.6667, 0.1795], ["C", 0.8333, 0.1667, 0.1795], ["Si", 1.0, 0.5, 0.221], ["Si", 0.1667, 0.8333, 0.221], ["Si", 0.0, 0.0, 0.221], ["Si", 0.1667, 0.3333, 0.221], ["Si", 0.3333, 0.6667, 0.221], ["Si", 0.3333, 0.1667, 0.221], ["Si", 0.5, 0.5, 0.221], ["Si", 0.6667, 0.8333, 0.221], ["Si", 0.5, 1.0, 0.221], ["Si", 0.6667, 0.3333, 0.221], ["Si", 0.8333, 0.6667, 0.221], ["Si", 0.8333, 0.1667, 0.221], ["C", 0.1667, 0.6667, 0.2349], ["C", 0.3333, 0.0, 0.2349], ["C", 0.1667, 0.1667, 0.2349], ["C", 0.3333, 0.5, 0.2349], ["C", 0.5, 0.8333, 0.2349], ["C", 0.5, 0.3333, 0.2349], ["C", 0.6667, 0.6667, 0.2349], ["C", 0.8333, 0.0, 0.2349], ["C", 0.6667, 0.1667, 0.2349], ["C", 0.8333, 0.5, 0.2349], ["C", 0.0, 0.8333, 0.2349], ["C", 0.0, 0.3333, 0.2349], ["H", 0.1667, 0.6667, 0.2584], ["H", 0.3333, 0.0, 0.2584], ["H", 0.1667, 0.1667, 0.2584], ["H", 0.3333, 0.5, 0.2584], ["H", 0.5, 0.8333, 0.2584], ["H", 0.5, 0.3333, 0.2584], ["H", 0.6667, 0.6667, 0.2584], ["H", 0.8333, 0.0, 0.2584], ["H", 0.6667, 0.1667, 0.2584], ["H", 0.8333, 0.5, 0.2584], ["H", 0.0, 0.8333, 0.2584], ["H", 0.0, 0.3333, 0.2584], ["O", 0.0084, 0.0015, 0.965], ["O", 0.4346, 0.3513, 0.7531], ["Ga", 0.923, 0.2648, 0.8445], ["O", 0.6619, 0.8764, 0.705], ["O", 0.3598, 0.9901, 0.7836], ["O", 0.0389, 0.4029, 0.8707], ["La", 0.2313, 0.6388, 0.8646], ["O", 0.6572, 0.5518, 0.8467], ["La", 0.0107, 0.355, 0.925], ["O", 0.1666, 0.349, 0.6371], ["O", 0.439, 0.5215, 0.6973], ["O", 0.271, 0.3701, 0.9099], ["O", 0.0499, 0.588, 0.9096], ["La", 0.3783, 0.7889, 0.7688], ["O", 0.507, 0.0223, 0.8535], ["O", 0.9957, 0.2956, 0.6859], ["O", 0.3143, 0.6509, 0.638], ["La", 0.4543, 0.8067, 0.6784], ["O", 0.5836, 0.7518, 0.8826], ["O", 0.7632, 0.2574, 0.9037], ["O", 0.3371, 0.6766, 0.9629], ["O", 0.8937, 0.0584, 0.7426], ["O", 0.6735, 0.3443, 0.9657], ["La", 0.1367, 0.876, 0.8077], ["Ga", 0.0723, 0.4106, 0.7192], ["O", 0.8355, 0.6678, 0.6355], ["O", 0.7975, 0.3282, 0.8336], ["O", 0.3946, 0.8847, 0.9077], ["O", 0.1804, 0.8424, 0.8617], ["O", 0.679, 0.1487, 0.6821], ["La", 0.6627, 0.6562, 0.9245], ["O", 0.1425, 0.1011, 0.7776], ["La", 0.5473, 0.2112, 0.9297], ["Ga", 0.8574, 0.01, 0.9497], ["La", 0.563, 0.7117, 0.8323], ["O", 0.4909, 0.9994, 0.9636], ["O", 0.4, 0.2461, 0.8242], ["La", 0.3608, 0.0954, 0.7351], ["O", 0.0066, 0.9924, 0.6375], ["Ga", 0.3408, 0.8326, 0.9457], ["La", 0.852, 0.0185, 0.6726], ["O", 0.8998, 0.7255, 0.9079], ["O", 0.7336, 0.4605, 0.7879], ["O", 0.9547, 0.6382, 0.827], ["La", 0.6709, 0.5323, 0.675], ["O", 0.845, 0.4696, 0.6863], ["La", 0.2898, 0.2842, 0.6723], ["La", 0.4165, 0.3604, 0.8697], ["La", 0.5641, 0.174, 0.81], ["O", 0.6662, 0.8432, 0.6402], ["La", 0.2781, 0.3363, 0.7961], ["O", 0.6703, 0.3258, 0.6378], ["O", 0.3239, 0.1191, 0.8932], ["O", 0.8869, 0.0351, 0.9106], ["Ga", 0.7766, 0.605, 0.8144], ["O", 0.1652, 0.8193, 0.9613], ["O", 0.4883, 0.4968, 0.9631], ["O", 0.9913, 0.4819, 0.6369], ["O", 0.3526, 0.1619, 0.6375], ["Ga", 0.352, 0.9793, 0.8766], ["O", 0.1794, 0.5813, 0.6946], ["O", 0.8412, 0.6653, 0.9636], ["O", 0.4784, 0.2462, 0.6902], ["O", 0.8411, 0.1647, 0.9639], ["O", 0.4803, 0.6274, 0.765], ["La", 0.7178, 0.1214, 0.7324], ["O", 0.1549, 0.8247, 0.6381], ["Ga", 0.1492, 0.4991, 0.6572], ["O", 0.1589, 0.3337, 0.9655], ["O", 0.9132, 0.7982, 0.6886], ["Ga", 0.3159, 0.3431, 0.9465], ["Ga", 0.9963, 0.8214, 0.6531], ["O", 0.8111, 0.0659, 0.847], ["La", 0.8325, 0.4909, 0.8757], ["O", 0.4918, 0.48, 0.638], ["Ga", 0.0511, 0.0358, 0.7413], ["La", 0.8946, 0.0285, 0.801], ["La", 0.7224, 0.7798, 0.7457], ["Ga", 0.3943, 0.4883, 0.7357], ["O", 0.4163, 0.9182, 0.7211], ["O", 0.6111, 0.4319, 0.904], ["O", 0.8423, 0.1785, 0.6367], ["La", 0.0465, 0.9577, 0.8848], ["O", 0.5992, 0.2245, 0.7549], ["O", 0.032, 0.2881, 0.8101], ["O", 0.4867, 0.9932, 0.6389], ["O", 0.34, 0.1927, 0.9628], ["O", 0.1666, 0.1066, 0.7092], ["Ga", 0.9887, 0.6631, 0.9403], ["La", 0.9924, 0.4841, 0.7917], ["O", 0.03, 0.9815, 0.8373], ["O", 0.3572, 0.5007, 0.8399], ["La", 0.9845, 0.6566, 0.7211], ["O", 0.7209, 0.5657, 0.7292], ["O", 0.9723, 0.8419, 0.7513], ["La", 0.6684, 0.0044, 0.888], ["O", 0.9943, 0.5074, 0.964], ["O", 0.6439, 0.9595, 0.7792], ["O", 0.265, 0.688, 0.8166], ["O", 0.762, 0.7609, 0.8009], ["Ga", 0.5263, 0.1624, 0.6598], ["O", 0.9244, 0.3954, 0.7427], ["Ga", 0.6328, 0.4112, 0.7534], ["O", 0.1207, 0.6906, 0.7643], ["O", 0.2012, 0.4103, 0.7459], ["O", 0.686, 0.8451, 0.9625], ["Ga", 0.8379, 0.321, 0.664]]}, "definitions": "The barrier for holes is the channel's valence edge less the insulator's, and that for electrons is the insulator's conduction edge less the channel's. By our own rule, the glass's valence edge passes over one filled level for every 20 anions, which in oxides usually puts it 0.2 to 0.7 eV under the highest, and with nitrogen can put it further. Its conduction edge passes over up to as many empty levels that are spread over fewer than ten atoms.", "run_times": ["r²SCAN and HSE06 on the channel's crystal (8 atoms): 8 s on 16 vCPUs (Intel Xeon).", "melt, quench and vibrations of the glass with PET-MAD, 6 runs (100 atoms): 925 to 2,149 s each on 4 vCPUs (AMD EPYC, Intel Xeon).", "r²SCAN relaxation of the glass in the DFT code, 6 runs (100 atoms): 144 to 600 s each on 16 vCPUs (AMD EPYC).", "levels of the glass in the DFT code, once with HSE06 and twice with dielectric-dependent PBE0, 6 runs (100 atoms): 343 to 1,923 s each on 16 vCPUs (AMD EPYC, Intel Xeon).", "melt and quench of the insulator on the channel with PET-MAD, 10 runs (275 atoms): 836 to 1,544 s each on 16 vCPUs (AMD EPYC, Intel Xeon).", "r²SCAN relaxation of the stack in the DFT code, 10 runs (371 atoms): 251 to 523 s each on 16 vCPUs (AMD EPYC, Intel Xeon)."]}